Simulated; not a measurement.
{"formula": "Ta2Ni9Ga", "space_group": "P4/mmm", "property": "optical response and colour of a metal", "method": {"name": "r²SCAN", "program": "dft", "known_error": "In our tests on 21 metals, its reflectance near 633 nm missed the measured one by 4 percentage points in the median, but by 19 to 28 in copper, TiN and AuAl₂, and in an earlier test by 38 in VN."}, "notes": ["The spectrum is that of independent particles, without local fields or spin–orbit coupling. The free electrons' damping isn't calculated, but taken as 0.1 eV. The transitions between bands are smeared by 0.1 eV, and their lifetimes, which would smooth peaks and dips, are left out.", "A reflectance is a flat surface's at normal incidence, and the colour is that of its mirror reflection in daylight. They and ε are means over polarisations. The film is free-standing and has that mean ε, and the sunlight is AM1.5G. The sphere is far smaller than the wavelength, and a value for a range is a mean over photon energy.", "The lowest plasmon is taken as the first energy at which ε₁ rises through zero with an ε₂ under 2, or under 5 if that zero is sharp. The strongest peak of energy loss can lie far higher. Over 8 eV ε₁ often grazes zero, so the plasmon can be many eV wide, and another zero could have counted. Its energy hasn't been tested against measurement."], "structure": {"cell": {"a": 3.617, "c": 10.737}, "sites": [["Ta", "2g", 0, 0, 0.3263], ["Ni", "1c", 0.5, 0.5, 0], ["Ni", "2e", 0, 0.5, 0.5], ["Ni", "2h", 0.5, 0.5, 0.3327], ["Ni", "4i", 0, 0.5, 0.1636], ["Ga", "1a", 0, 0, 0]], "relaxed_in": "r²SCAN", "starting_structure": "a calculated one from the Alexandria database"}, "values": {"unscreened_plasma_energy_of_free_electrons_eV": 2.05, "least_unscreened_plasma_energy_over_polarisations_eV": 1.41, "polarisation_of_plasmon_and_onset": "across c", "lowest_plasmon_eV": 16.66, "interband_onset_eV": null, "reflectance_percent": {"450 nm": 61, "550 nm": 61, "633 nm": 59, "650 nm": 59}, "permittivity_at_633_nm": {"ε1": 5.3, "ε2": 34}, "interband_ε2": {"0.5 eV": 22, "0.75 eV": 28, "1 eV": 42, "1.25 eV": 49, "1.5 eV": 60, "2 eV": 34, "3 eV": 23, "5 eV": 7.8}, "colour_CIELAB": {"L*": 82, "a*": 1, "b*": 0, "C*": 1}, "sunlight_absorbed_by_an_opaque_piece_percent": 38, "daylight_through_a_10_nm_film_percent": 13, "width_of_hyperbolic_range_eV": 0.0, "absorption_of_a_small_sphere_in_water_um2_per_um3": {"400 to 700 nm": 9.5, "700 to 1350 nm": 2.4}, "mean_interband_ε2_from_800_to_2500_nm": 40}, "ground_state": {"method": "r²SCAN", "program": "dft", "energy_above_hull_meV_per_atom": 40, "magnetic_order": "none"}, "notes_on_the_results": {"notes": ["The free electrons' plasma energy is 2.05 eV (2.3 across c and 1.4 along c). The plasmon is given for light polarised across c, where the crystal conducts best. That polarisation's ε₁ first rises through zero at 0.29 eV, but with an ε₂ of 61 that is too damped to count as a plasmon. The lowest zero that is sharp, or has little loss, is the plasmon at 16.66 eV.", "Up to 8 eV, the mean ε₂ of the transitions between bands has a local peak of 61 at 1.4 eV. For light polarised across c, the ε₂ of the transitions between bands is already over 1 at 0.3 eV, the lowest energy that is looked at, so no onset is given. A clear window, in which it stays under 1 just above the plasmon, is looked for only where the plasmon lies under 5 eV.", "At 633 nm, depending on the polarisation, it reflects 58% across c and 62% along c, a contrast of 4 points.", "The absorption of a small sphere of it in water has no strong, clear peak between 0.5 and 5 eV, but rises to 69 μm² per μm³ by 5 eV. The sphere's plasmon needs ε₁ near −3.5 and a small ε₂.", "From 2.36 eV to 2.62 eV, ε₁ is negative for one polarisation and positive for another, and that is the widest of several such stretches. But to count as hyperbolic it has to be larger in size than ε₂ in both, and no such range is 0.05 eV wide. Within that stretch it comes nearest at 2.52 eV, where ε is 3.2 + 28i across c and −4.1 + 28i along c."]}, "run_times": {"this_property": ["r²SCAN single point with independent-particle optics (12 atoms, 432 k-points, 203 bands, k·p interpolation between the k-points): 2.3 min on 4 vCPUs (AMD EPYC)."]}}